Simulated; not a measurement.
{"series": "Layers of iPr-amd* (iPr-amd is N,N'-diisopropylacetamidinate, C8H17N2), on the faces of conductors", "what_changes": "the face", "about": "These values are gathered from the members' own records, and the series may have further members that aren't given here. A pair of members is compared in the methods that have both. The methods disagree on it if two put it in opposite orders, each by more than any stated margin, and it's otherwise too close to tell if one is within that margin. Signs are counted likewise. A percentage is null where the mean size is within the margin. Agreement between methods doesn't show that they're right.", "quantities": [{"quantity": "the rise in the mean energy of a copy from a lone one to 1.5 a nm², with the layer's energy taken as linear between the calculated counts, in eV", "methods_and_checks": ["Plane-wave PAW DFT. rev-vdW-DF2 made the structures and vibrations, from starts that learned potentials proposed, and r²SCAN+rVV10, optB88-vdW and RPBE are single points on those structures. optB88-vdW is close kin to rev-vdW-DF2, so their agreement shows little. RPBE has no dispersion, so it binds large fragments too weakly, to the slab and to each other. A star marks what is adsorbed. Energies are electronic, with no zero-point energy unless they say so. PET-MAD ran with D3 dispersion. Each layer is the lowest that was found with every copy whole and touching the slab, and with no atom of the slab over about 1.8 Å from its site. It has to repeat with the cell, so an order that doesn't fit is missed. Copies may not come within bonding distance, of about 1.25 single bonds, except by metal, Si or B atoms, or as bare P. Nothing here tests a layer against breaking up, or against a compound of the film. Against the 7 densest layers seen in vacuum on Ru and Rh, the mean absolute error was 0.10 of a layer (17% of the mean size) in rev-vdW-DF2, 0.14 (23%) in r²SCAN+rVV10, 0.10 (17%) in optB88-vdW and 0.08 (14%) in RPBE. Ours end where one more molecule binds by under 30 kT, partly at assumed temperatures, and Cl's and Br's were 56% and 31% too dense in rev-vdW-DF2, though slow sticking may limit the measured ones. Against 2 measured falls of binding with coverage on Ru, the mean absolute error was 0.18 eV (41% of the mean size) in rev-vdW-DF2, 0.15 (34%) in r²SCAN+rVV10, 0.18 (40%) in optB88-vdW and 0.07 (16%) in RPBE. So rev-vdW-DF2 met our pass mark (20% in the layers, and 0.2 eV and 50% in the falls). No measured case was of a large ligand, or on Mo or a compound."], "members": [{"member": "Co(0001)", "note": "Its own record lists doubts.", "rev-vdW-DF2": 0.12, "r²SCAN+rVV10": 0.14, "optB88-vdW": 0.1, "RPBE": 0.46}, {"member": "CoAl(110)", "note": "Its own record lists doubts.", "rev-vdW-DF2": 0.14, "r²SCAN+rVV10": 0.14, "optB88-vdW": 0.09, "RPBE": 0.39}, {"member": "CoSi(100)", "rev-vdW-DF2": 0.14, "r²SCAN+rVV10": 0.13, "optB88-vdW": 0.09, "RPBE": 0.48}, {"member": "CoSi₂(110)", "rev-vdW-DF2": 0.28, "r²SCAN+rVV10": 0.25, "optB88-vdW": 0.25, "RPBE": 0.67}, {"member": "CoSi₂(111)", "rev-vdW-DF2": 0.22, "r²SCAN+rVV10": 0.32, "optB88-vdW": 0.14, "RPBE": 0.23}, {"member": "Cu(111)", "note": "Its own record lists doubts.", "rev-vdW-DF2": 0.05, "r²SCAN+rVV10": 0.06, "optB88-vdW": -0.01, "RPBE": 0.34}, {"member": "Ni(111)", "note": "Its own record lists doubts.", "rev-vdW-DF2": 0.06, "r²SCAN+rVV10": 0.17, "optB88-vdW": -0.02, "RPBE": 0.12}, {"member": "NiAl(100)", "rev-vdW-DF2": 0.13, "r²SCAN+rVV10": 0.13, "optB88-vdW": 0.08, "RPBE": 0.43}, {"member": "NiAl(110)", "rev-vdW-DF2": 0.17, "r²SCAN+rVV10": 0.2, "optB88-vdW": 0.1, "RPBE": 0.4}, {"member": "NiSi(010)", "rev-vdW-DF2": 0.35, "r²SCAN+rVV10": 0.37, "optB88-vdW": 0.29, "RPBE": 0.7}, {"member": "NiSi(111)", "rev-vdW-DF2": 0.31, "r²SCAN+rVV10": 0.4, "optB88-vdW": 0.27, "RPBE": 0.3}, {"member": "NiSi₂(111)", "rev-vdW-DF2": 0.15, "r²SCAN+rVV10": 0.15, "optB88-vdW": 0.1, "RPBE": 0.51}, {"member": "Ni₂Al₃(10-11)", "rev-vdW-DF2": 0.15, "r²SCAN+rVV10": 0.16, "optB88-vdW": 0.08, "RPBE": 0.49}, {"member": "δ-Ni₂Si(100)", "rev-vdW-DF2": 0.2, "r²SCAN+rVV10": 0.17, "optB88-vdW": 0.18, "RPBE": 0.47}, {"member": "η₂-CuAl(001)", "note": "Its own record lists doubts.", "rev-vdW-DF2": 0.14, "r²SCAN+rVV10": 0.15, "optB88-vdW": 0.08, "RPBE": 0.42}, {"member": "θ-CuAl₂(001)", "note": "Its own record lists doubts.", "rev-vdW-DF2": 0.04, "r²SCAN+rVV10": 0.06, "optB88-vdW": -0.02, "RPBE": 0.3}, {"member": "θ-CuAl₂(101)", "note": "Its own record lists doubts.", "rev-vdW-DF2": 0.16, "r²SCAN+rVV10": 0.19, "optB88-vdW": 0.09, "RPBE": 0.36}], "agreement": {"margin": 0.03, "all methods but RPBE": {"on_each_member's_sign": {"agree": 14, "disagree": 0, "too_close_to_tell": 3}, "on_each_pair's_order": {"agree": 76, "disagree": 4, "too_close_to_tell": 56}}, "all methods": {"on_each_member's_sign": {"agree": 14, "disagree": 0, "too_close_to_tell": 3}, "on_each_pair's_order": {"agree": 50, "disagree": 39, "too_close_to_tell": 47}}, "r²SCAN+rVV10 against rev-vdW-DF2": {"on_each_member's_sign": {"agree": 17, "disagree": 0}, "on_each_pair's_order": {"agree": 79, "disagree": 3, "too_close_to_tell": 54}, "mean_difference": 0.0224, "mean_absolute_difference_as_percent_of_the_mean_size": 18.5, "mean_absolute_difference_in_changes_between_members_as_percent_of_their_mean_size": 45.7}, "optB88-vdW against rev-vdW-DF2": {"on_each_member's_sign": {"agree": 14, "disagree": 0, "too_close_to_tell": 3}, "on_each_pair's_order": {"agree": 93, "disagree": 0, "too_close_to_tell": 43}, "mean_difference": -0.0541, "mean_absolute_difference_as_percent_of_the_mean_size": 32.7, "mean_absolute_difference_in_changes_between_members_as_percent_of_their_mean_size": 21.9}, "RPBE against rev-vdW-DF2": {"on_each_member's_sign": {"agree": 17, "disagree": 0}, "on_each_pair's_order": {"agree": 65, "disagree": 25, "too_close_to_tell": 46}, "mean_difference": 0.251, "mean_absolute_difference_as_percent_of_the_mean_size": 152.3, "mean_absolute_difference_in_changes_between_members_as_percent_of_their_mean_size": 136.1}}}]}